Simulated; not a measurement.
{"formula": "Cu2MgSiSeS3", "space_group": "Cm", "property": "point defect", "of": {"defect": "Zn on Cu's site"}, "method": {"name": "HSE06 supercell at one k-point, with the atoms held where r²SCAN left them after a search in PBEsol, and corrected for its size", "program": "VASP 6.6.1, with our DFT code for the band gap and the permittivities, and pydefect 0.10.1 for the correction"}, "notes": ["Charges from +1 to −1 were calculated, in a supercell of 48 atoms whose images lie 10.1 Å apart. There, at one mean-value k-point, away from Γ, VASP relaxed nine defect structures with PBEsol, and then, with r²SCAN, the best at each charge that the defect held. A relaxation stops, often at its first step in the second functional, once it is predicted to gain under 4 meV more in the first or 8 meV in the second, and that gain is counted. One that runs out of steps may have up to 50 meV left. The size correction (after Kumagai and Oba) uses a static permittivity of 8.4 to 8.6 by axis.", "Only the nearest neighbours are listed, so longer bonds may be left out.", "The remaining notes are on the crystal's structure and ground state.", "r²SCAN puts Cu's and Ag's filled d levels too high, so such a compound's gap is typically 0.6 to 1.1 eV too narrow, and can close."], "caution": "Some of these results are doubtful; see the notes after them.", "structure": {"cell": {"a": 7.73, "b": 7.718, "c": 6.441, "beta": 126.28}, "sites": [["Cu", "4b", 0, 0.236, 0], ["Mg", "2a", 0.4921, 0, 0.4727], ["Si", "2a", 0.9837, 0, 0.4826], ["Se", "2a", 0.3494, 0, 0.746], ["S", "2a", 0.8867, 0, 0.7336], ["S", "4b", 0.3639, 0.2769, 0.234]], "relaxed_in": "r²SCAN", "starting_structure": "a calculated one from the Open Quantum Materials Database"}, "values": {"host_band_gap_eV": 2.69, "stable_charges": [1, -1], "further_charges_may_be_stable": true, "transition_levels": [{"charges": "+1/-1", "above_valence_band_eV": 2.51, "below_conduction_band_eV": 0.17}]}, "ground_state": {"method": "r²SCAN", "program": "our DFT code", "energy_above_hull_meV_per_atom": 15, "magnetic_order": "none"}, "notes_on_the_results": {"notes": ["VASP then ran HSE06 on four of the defect's structures and on the perfect cell, with the atoms held. Those are the states that were stable in r²SCAN or might become so, and the hybrid hasn't tested any other charge. The valence-band top is the perfect cell's highest level, moved by r²SCAN's step from its k-point to the true top, and the gap of 2.7 eV is HSE06's by our DFT code.", "As the Fermi level rises through the gap, the defect's charge goes from +1 to −1. (+1/−1) lies 2.51 eV above the valence-band top and 0.17 eV below the conduction-band bottom. It takes more than one electron at once (negative U), and there the charge 0 lies 0.12 eV higher by a hydrogen-like estimate.", "Counting from the valence-band top, the study from r²SCAN's energies, in the same gap, has (+1/0) at 2.42 eV; (0/−1) at 2.55 eV. That study's energy at a charge of 0 isn't plain r²SCAN's, whose self-interaction tends to spread a carrier. The trapped electron's energy is taken from its orbital, as calculated in the same structure without that carrier. Not all of that study's levels are settled.", "At a charge of +1, it has 3 S at 2.35 Å and 1 Se at 2.46 Å, where Cu had 3 S at 2.29 Å and 1 Se at 2.44 Å. At a charge of −1, it has 3 S at 2.23 to 2.36 Å and 1 Se at 2.42 Å, where Cu had 3 S at 2.29 Å and 1 Se at 2.44 Å.", "A charge of 0 came out stable in r²SCAN, and here its energy is only an estimate, so the level that skips it may be false.", "HSE06 often makes so wide a gap too narrow, by a few tenths of an eV or, in the widest, by over 2 eV, so levels may lie further from one edge or both than is given, and one just inside the true gap may be missed."], "on_the_method": {"known_error": "Twenty donors' levels were 0.13 eV from measured ones on average, but the eight deeper than 0.1 eV were 0.3 off and the worst 1.2."}}, "run_times": {"this_property": ["Our DFT code, r²SCAN single point (8 atoms, 60 k-points): 10 s on 4 vCPUs (AMD EPYC).", "Our DFT code, HSE06 single point with band energies (8 atoms, 60 k-points, bands at 3 k-points): 53 s on 16 vCPUs (AMD EPYC).", "Our DFT code, r²SCAN single point with band energies (8 atoms, 128 k-points, bands at 4 k-points): 16 s on 4 vCPUs (AMD EPYC).", "Our DFT code, r²SCAN DFPT Γ-point phonons, permittivity and Born charges with their ground state (8 atoms, 100 k-points, further k-points of its own for the field's response): 38 s on 16 vCPUs (AMD EPYC).", "pydefect, finite-size charge corrections, 18 runs: 2 to 3 s each on 4 vCPUs (AMD EPYC), summing to 43 s.", "Its runs, timed or not, include those on the perfect crystal, and the semilocal search for the defect's structures."]}}